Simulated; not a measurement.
{"formula": "Cu3GeO2(PO4)2", "space_group": "P2_1/m", "property": "electric field gradients and quadrupole couplings", "method": {"name": "r²SCAN", "program": "dft", "known_error": "In our tests on 74 crystals, none a known magnet or with a U, 83 quadrupole couplings lay typically 10% from the measured ones, but small ones can be far off, and in four salts with nearly degenerate d orbitals Fe's Mössbauer splittings were mostly 1.6 to 3 times too large."}, "notes": ["The gradients are for atoms at rest. Vzz is the tensor's principal value of largest size. A coupling is the size of eQVzz/h, for the isotope's tabulated quadrupole moment Q (Stone, IAEA, INDC(NDS)-0833, 2021). A site's number counts its element's sites in the structure's order.", "The gradients are those of the magnetic state, whose order, uneven filling of the orbitals or slight distortion can give a site a gradient or an asymmetry that the structure's symmetry forbids. Where it makes a site's atoms differ, the largest is given. An NQR line leaves out the hyperfine field of that order, which would split it.", "The remaining notes are on the crystal's structure and ground state.", "r²SCAN can choose the wrong magnetic order, or give one to a crystal that really has none."], "caution": "Some of these results are doubtful; see the notes after them.", "structure": {"cell": {"a": 4.665, "b": 8.295, "c": 9.607, "beta": 104.33}, "sites": [["Cu", "2a", 0, 0, 0], ["Cu", "4f", 0.0562, 0.0656, 0.3326], ["Ge", "2e", 0.313, 0.25, 0.8235], ["P", "2e", 0.5032, 0.25, 0.1323], ["P", "2e", 0.5927, 0.25, 0.5464], ["O", "2e", 0.2967, 0.25, 0.43], ["O", "2e", 0.52, 0.25, 0.6966], ["O", "2e", 0.605, 0.25, 0.9859], ["O", "2e", 0.7947, 0.25, 0.2501], ["O", "4f", 0.1129, 0.0749, 0.8271], ["O", "4f", 0.232, 0.5984, 0.4657], ["O", "4f", 0.325, 0.0978, 0.1387]], "relaxed_in": "r²SCAN", "starting_structure": "a calculated one from the Materials Project"}, "values": {"sites": {"Cu1": {"Vzz_1e21_V_per_m2": -12.5, "asymmetry": 0.11, "Vzz_axis": "at 86° to its shortest bond (to O)", "isotope": "63Cu", "quadrupole_coupling_size_MHz": 66.5, "highest_NQR_line_MHz": 33.3}, "Cu2": {"Vzz_1e21_V_per_m2": -16.5, "asymmetry": 0.03, "Vzz_axis": "at 78° to its shortest bond (to O)", "isotope": "63Cu", "quadrupole_coupling_size_MHz": 87.7, "highest_NQR_line_MHz": 43.8}, "Ge": {"Vzz_1e21_V_per_m2": -8.64, "asymmetry": 0.86, "isotope": "73Ge", "quadrupole_coupling_size_MHz": 40.9, "highest_NQR_line_MHz": 6.39}, "P1": {"Vzz_1e21_V_per_m2": 3.48, "asymmetry": 0.23}, "P2": {"Vzz_1e21_V_per_m2": 4.34, "asymmetry": 0.37}, "O1": {"Vzz_1e21_V_per_m2": 9.03, "asymmetry": 0.97, "isotope": "17O", "quadrupole_coupling_size_MHz": 5.59, "highest_NQR_line_MHz": 1.48}, "O2": {"Vzz_1e21_V_per_m2": 14.9, "asymmetry": 0.09, "isotope": "17O", "quadrupole_coupling_size_MHz": 9.2, "highest_NQR_line_MHz": 2.76}, "O3": {"Vzz_1e21_V_per_m2": -9.82, "asymmetry": 0.99, "isotope": "17O", "quadrupole_coupling_size_MHz": 6.08, "highest_NQR_line_MHz": 1.61}, "O4": {"Vzz_1e21_V_per_m2": 9.21, "asymmetry": 0.89, "isotope": "17O", "quadrupole_coupling_size_MHz": 5.7, "highest_NQR_line_MHz": 1.53}, "O5": {"Vzz_1e21_V_per_m2": -12.5, "asymmetry": 0.51, "isotope": "17O", "quadrupole_coupling_size_MHz": 7.73, "highest_NQR_line_MHz": 2.21}, "O6": {"Vzz_1e21_V_per_m2": 10.0, "asymmetry": 0.58, "isotope": "17O", "quadrupole_coupling_size_MHz": 6.2, "highest_NQR_line_MHz": 1.76}, "O7": {"Vzz_1e21_V_per_m2": 9.52, "asymmetry": 0.62, "isotope": "17O", "quadrupole_coupling_size_MHz": 5.89, "highest_NQR_line_MHz": 1.66}}}, "ground_state": {"method": "r²SCAN", "program": "dft", "energy_above_hull_meV_per_atom": 17, "magnetic_order": "antiferromagnetic"}, "notes_on_the_results": {"notes": ["By Löwdin's projections, Cu1's d orbitals hold 9.26 electrons, and dxy + dx²−y² − (dxz + dyz)/2 − dz² is −0.64, with z along the axis of Vzz; Cu2's d orbitals hold 9.25 electrons, and dxy + dx²−y² − (dxz + dyz)/2 − dz² is −0.66, with z along the axis of Vzz. These counts move charge from anions to cations, so they compare only between sites with like neighbours, and to about 0.03 electron. A positive imbalance makes Vzz more positive, but uneven p orbitals, which aren't counted, often outweigh it.", "Where the asymmetry is near 1, Vzz's sign and axis say little.", "The remaining notes are on the crystal's structure and ground state.", "Without a U, the gap in r²SCAN of a compound with moments on an open d shell can be several times too narrow."]}, "run_times": {"this_property": ["r²SCAN single point with electric field gradients (64 atoms, 60 k-points, spin-polarised): 80 s on 16 vCPUs (AMD EPYC).", "r²SCAN single point (64 atoms, 60 k-points, spin-polarised): 99 s on 16 vCPUs (AMD EPYC).", "Together these used 48 vCPU-minutes."]}}